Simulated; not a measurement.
{"formula": "AlWO4", "space_group": "C2/m", "property": "point defect", "of": {"defect": "Cl on O's site", "site": ["O", "4i", 0.0978, 0, 0.8001]}, "method": {"name": "r²SCAN supercell at one k-point, searched from several starting structures in PBEsol, relaxed in VASP, given its energies by single points in our DFT code, corrected for its size, and set against HSE06's band edges", "program": "VASP 6.6.1 for the supercells' structures, with our DFT code for their energies, our DFT code for the band edges and the permittivity, and pydefect 0.10.1 for the correction", "known_error": "Twenty donors' levels were 0.15 eV from measured ones on average, but the seven deeper than 0.1 eV were 0.4 off and the worst 1.4; formation energies were 0.5 eV off for Schottky and Frenkel pairs, nearly all in halides, and a like calculation of neutral oxygen vacancies was 0.8 eV off. All those tests but the oxygen vacancies' had VASP's energies for the supercells, and not our DFT code's. The cells weren't relaxed again in our DFT code, which would usually change the energies only slightly. A capture's relaxation and emission peak are more sensitive to that."}, "notes": ["Cl₂ and O₂ are taken as no richer than at 1000 K and 1 bar, and all else is at 0 K.", "Only the nearest neighbours are listed, so longer bonds may be left out.", "The remaining notes are on the crystal's structure and ground state.", "The gap in r²SCAN is typically 20 to 30% too narrow, by our tests."], "values": {"host_band_gap_eV": 2.34, "stable_charges": [1, 0], "further_charges_may_be_stable": true, "transition_levels": [{"charges": "+1/0", "above_valence_band_eV": 1.55, "below_conduction_band_eV": 0.79, "kind": "electron localised at the defect"}], "formation_energy_with_fermi_level_at_valence_band_top_eV": {"+1": 0.99, "0": 2.54}, "formation_energy_with_fermi_level_in_mid_gap_eV": 2.16, "growth_for_these_energies": {"favours_the_defect": "most", "chemical_potentials_from_elements_at_0_K_eV": {"Cl": -1.32, "O": -3.13}, "in_equilibrium_with": ["solid Al₂O₃ from the Materials Project", "solid WCl₂ from the Materials Project", "solid WOCl₂ from OQMD"]}, "unpaired_electrons": {"+1": 0, "0": 1}, "capture_of_a_carrier": {"charge_before": 0, "captures": "hole", "zero_phonon_line_eV": 1.55, "relaxation_energy_eV": 0.68, "mean_phonon_energy_meV": 85, "huang_rhys_factor": 8.0, "classical_barrier_to_nonradiative_capture_eV": 0.28, "emission_peak_if_radiative_eV": 0.87, "emission_width_at_300_K_eV": 0.59}}, "structure": {"cell": {"a": 9.112, "b": 5.72, "c": 4.56, "beta": 92.32}, "sites": [["Al", "4i", 0.2395, 0, 0.511], ["W", "4g", 0, 0.2721, 0], ["O", "4i", 0.0978, 0, 0.8001], ["O", "4i", 0.3851, 0, 0.2226], ["O", "8j", 0.1503, 0.2539, 0.3021]], "relaxed_in": "r²SCAN", "starting_structure": "a measured one from the Crystallography Open Database"}, "ground_state": {"method": "r²SCAN", "program": "our DFT code", "energy_above_hull_meV_per_atom": 0, "magnetic_order": "none"}, "notes_on_the_results": {"notes": ["Charges from +1 to −1 were calculated, in a supercell of 96 atoms whose images lie 10.8 Å apart. There, at one mean-value k-point, away from Γ, VASP relaxed ten defect structures with PBEsol, and then, with r²SCAN, the best at each charge that the defect held. A relaxation stops, often at its first step in the second functional, once it is predicted to gain under 4 meV more in the first or 8 meV in the second, and that gain is counted. One that runs out of steps may have up to 50 meV left. The size correction (after Kumagai and Oba) uses a static permittivity of 9 to 31 by axis. Of three sites it is on the one that is lowest at a charge of +1, by 0.23 and 0.56 eV in PBEsol. Its other charges were started only there, and on another site its levels may differ.", "Aligned by the mean electrostatic potential, HSE06's valence-band top lies 0.64 eV below r²SCAN's, and its conduction-band bottom 0.28 eV above r²SCAN's, whose gap is 1.41 eV with the supercell's settings. These values leave out spin–orbit coupling, which narrows the ground state's gap by 0.02 eV. Unless it is said below, a deep level stays put while those edges move, so its depth changes by that edge's shift.", "The formation energies and levels are from single points in our DFT code with r²SCAN, at the same k-point, on the structures that VASP relaxed: the perfect cell's and the defect's at a charge of +1, and also as the trapped electron distorts it. The elements' energies are our DFT code's too, as the chemical potentials are. The structures, the spins, the orbitals that decide which states count and the relaxation that follows a capture are VASP's. So are r²SCAN's own gap and band edges above, and the energy by which the perfect crystal traps a carrier, which therefore compares only roughly with the energies here.", "At the level (+1/0) the electron is localised on a bonded pair of W that were 2.54 Å apart. Its energy is taken from the orbital that it fills, in the distorted cell with that orbital empty, since r²SCAN would spread it out, and moves with the conduction-band bottom from r²SCAN to HSE06. It isn't known whether the defect can turn negative, since no starting structure put a second electron into the first one's distortion.", "At a charge of +1, it has 1 Al at 2.13 Å and 2 W at 2.30 Å, where O had 1 Al at 1.88 Å and 2 W at 2.03 Å. At a charge of 0 the defect has the localised electron. It is shared by two W that were already bonded, and hold 32% of its orbital each. Their bond shortens from 2.54 to 2.44 Å. The first W's 5 bonds to O, of 1.89 to 2.07 Å, lengthen by between 0.00 and 0.05 Å, and its bond to Cl, of 2.30 Å, hardly changes.", "At a charge of 0 the defect can capture a hole from the valence-band top, which frees 1.55 eV. The atoms then move, by 1.3 amu^½ Å in mass-weighted distance, and give 0.68 eV to phonons, so the emission peaks at 0.87 eV. Of that relaxation, 0.29 eV is the correction for the cell's size, mostly for the ions' polarisation beyond it. The motion and its forces are only those within the cell. By the forces that set off that motion, the phonons' mean energy is 85 meV, and so the Huang–Rhys factor is 8.0. That makes the band 0.57 eV wide at half its height in the cold, and 0.59 eV at 300 K. The two states' parabolas cross 0.28 eV up, which is the classical barrier to capture without light. Any error in HSE06's gap passes into these energies. Stiff modes rule the phonons' mean energy, so the Huang–Rhys factor is a lower bound. The hole is taken from its band's edge, though by this method it first traps itself in this crystal, by perhaps 0.91 eV, which would lower the zero-phonon line by as much. In our tests in GaN, this method's emission peaks were 0.15 to 0.9 eV too low.", "By this method an electron also traps itself in the perfect crystal, by 0.41 eV, so no more than the rest of its depth binds it to the defect."]}, "run_times": {"this_property": ["Our DFT code, r²SCAN single point, 4 runs: from 4 s (12 atoms, 80 k-points) to 91 s (96 atoms, 1 k-point, charged cell) on 4 vCPUs, summing to 3.5 min.", "Our DFT code, HSE06 single point with band energies (12 atoms, 126 k-points, bands at 4 k-points): 43 s on 16 vCPUs (AMD EPYC).", "Our DFT code, r²SCAN single point with band energies, 2 runs (12 atoms, 189 k-points): 7 s (bands at 4 k-points) and 23 s (bands at 18 k-points) on 4 vCPUs.", "Our DFT code, r²SCAN DFPT Γ-point phonons, permittivity and Born charges with their ground state (12 atoms, 192 k-points, 256-point k-mesh for the field's response in a reduced basis): 5.9 min on 16 vCPUs (AMD EPYC).", "pydefect, finite-size charge corrections, 20 runs: 2 to 5 s each on 4 vCPUs (AMD EPYC), summing to 52 s.", "Its runs, timed or not, include those on the perfect crystal, and any on an element, but not those behind its hull of competing phases."]}}